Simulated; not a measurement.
{"formula": "KTl3(SeO3)2", "space_group": "P-3m1", "property": "spin–orbit splittings at the band edges", "method": {"name": "r²SCAN with spin–orbit coupling", "program": "dft", "known_error": "In our tests on 11 semiconductors with no atom heavier than tellurium, r²SCAN's split-off energies were typically 5% under the measured ones (in Carrier and Wei, arXiv:cond-mat/0403409), while its gaps are usually too narrow, and its spin splittings have had only one test against measurement (Sakano et al., arXiv:1205.3005)."}, "notes": ["The bands, and so the gap, were made self-consistent with spin–orbit coupling, with no atom moved.", "The crystal has an inversion, which with time reversal keeps every level twofold, so no band's spins are split.", "Coordinates of k are in the reciprocal axes of the conventional cell.", "The remaining notes are on the crystal's structure and ground state.", "The gap in r²SCAN is typically 20 to 30% too narrow, by our tests.", "With spin–orbit coupling a gap in r²SCAN is usually too narrow, so it needn't be nearer the real one than the gap without."], "structure": {"cell": {"a": 6.235, "c": 7.21}, "sites": [["K", "1a", 0, 0, 0], ["Tl", "1b", 0, 0, 0.5], ["Tl", "2d", "1/3", "2/3", 0.1437], ["Se", "2d", "1/3", "2/3", 0.676], ["O", "6i", 0.1922, 0.8078, 0.7794]], "relaxed_in": "r²SCAN", "starting_structure": "a calculated one from the Open Quantum Materials Database"}, "values": {"r²SCAN_gap_without_the_coupling_eV": 3.63, "r²SCAN_gap_with_the_coupling_eV": 3.39, "valence_top_at": "near k = (0, 0.25, 0.02)", "conduction_bottom_at": "L", "valence_spin_splitting_meV": 0, "valence_spin_splitting_coefficient_α_eV_Å": 0, "conduction_spin_splitting_meV": 0, "conduction_spin_splitting_coefficient_α_eV_Å": 0}, "ground_state": {"method": "r²SCAN", "program": "dft", "energy_above_hull_meV_per_atom": 16, "magnetic_order": "none"}, "notes_on_the_results": {"notes": ["Without the coupling, neither edge is a threefold level that lies clear of the other bands, so no split-off energy is given."]}, "run_times": {"this_property": ["r²SCAN+SOC single point with band energies (12 atoms, 4×4×4 k-mesh, with a search for the band edges over many further k-points): 22 s on 16 vCPUs (Intel Xeon)."]}}